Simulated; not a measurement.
{"series": "Light atoms in amorphous Ti₄₂C₁₇N₄₁", "what_changes": "the guest", "about": "These values are gathered from the members' own records, and the series may have further members that aren't given here. A pair of members is compared in the methods that have both. The methods disagree on it if two put it in opposite orders, each by more than any stated margin, and it's otherwise too close to tell if one is within that margin. Signs are counted likewise. A percentage is null where the mean size is within the margin. Agreement between methods doesn't show that they're right.", "quantities": [{"quantity": "the solution energy at a cell's lowest site, from the element's gas (or diamond, or α-boron), in eV", "methods_and_checks": ["Plane-wave PAW DFT in VASP 6.6.1, as means over periodic cells of 100 to 120 atoms that learned potentials quenched. The learned potential PET-MAD-S 1.6 mapped the guest's sites and hops. r²SCAN chose among them, and relaxed the lowest site and the highest saddle. PBEsol and RPBE are single points on those structures, scaled to their own volumes of the host, and may themselves prefer others. No value includes vibrations, and the search can miss a lower site or chain. Between the cells of one glass, the activation energy of diffusion has a standard deviation of about 15%. The solution energy's is 0.06 eV for H in alloys and 0.2 eV in nitrides and carbides (of a typical 0.4 eV), 0.2 to 0.3 eV for N, O and F (about 10%), 0.3 to 0.4 eV for B, C and Cl (35 to 50%), and 0.2, 0.45 and 0.7 eV for He, S and Ar (about 20%). Br's is 0.7 eV, as large as its typical value. A smaller difference between two hosts may be chance. This sort of case hasn't been checked against measurements. For H in metallic glasses, the same calculation mostly gave barriers that were too high, by 30 to 80%, and too low a D."], "members": [{"member": "H", "r²SCAN": -0.53, "PBEsol": -0.68, "RPBE": -0.32}, {"member": "C", "note": "The chain is one on which the added C atom itself travels. Trading places with the host's own C wasn't searched, and may be easier. Its record lists doubts.", "r²SCAN": 0.1, "PBEsol": 0.28, "RPBE": 0.18}, {"member": "N", "note": "The chain is one on which the added N atom itself travels. Trading places with the host's own N wasn't searched, and may be easier. Its record lists doubts.", "r²SCAN": -1.55, "PBEsol": -1.54, "RPBE": -0.84}, {"member": "O", "note": "Its record lists doubts.", "r²SCAN": -4.14, "PBEsol": -3.9, "RPBE": -3.36}, {"member": "F", "note": "Its record lists doubts.", "r²SCAN": -4.62, "PBEsol": -4.3, "RPBE": -3.83}, {"member": "Cl", "note": "The mean activation energies are over only 2 of the 3 cells. Its record lists doubts.", "r²SCAN": -1.71, "PBEsol": -1.7, "RPBE": -0.85}], "agreement": {"margin": 0.05, "all methods": {"on_each_member's_sign": {"agree": 6, "disagree": 0}, "on_each_pair's_order": {"agree": 14, "disagree": 0, "too_close_to_tell": 1}}, "PBEsol against r²SCAN": {"on_each_member's_sign": {"agree": 6, "disagree": 0}, "on_each_pair's_order": {"agree": 15, "disagree": 0}, "mean_difference": 0.102, "mean_absolute_difference_as_percent_of_the_mean_size": 7.2, "mean_absolute_difference_in_changes_between_members_as_percent_of_their_mean_size": 9.3}, "RPBE against r²SCAN": {"on_each_member's_sign": {"agree": 6, "disagree": 0}, "on_each_pair's_order": {"agree": 14, "disagree": 0, "too_close_to_tell": 1}, "mean_difference": 0.572, "mean_absolute_difference_as_percent_of_the_mean_size": 27.1, "mean_absolute_difference_in_changes_between_members_as_percent_of_their_mean_size": 16.5}}}, {"quantity": "the activation energy of permeation: the highest saddle on the lowest endless chain, from the element's gas (or diamond, or α-boron), in eV", "methods_and_checks": ["Plane-wave PAW DFT in VASP 6.6.1, as means over periodic cells of 100 to 120 atoms that learned potentials quenched. The learned potential PET-MAD-S 1.6 mapped the guest's sites and hops. r²SCAN chose among them, and relaxed the lowest site and the highest saddle. PBEsol and RPBE are single points on those structures, scaled to their own volumes of the host, and may themselves prefer others. No value includes vibrations, and the search can miss a lower site or chain. Between the cells of one glass, the activation energy of diffusion has a standard deviation of about 15%. The solution energy's is 0.06 eV for H in alloys and 0.2 eV in nitrides and carbides (of a typical 0.4 eV), 0.2 to 0.3 eV for N, O and F (about 10%), 0.3 to 0.4 eV for B, C and Cl (35 to 50%), and 0.2, 0.45 and 0.7 eV for He, S and Ar (about 20%). Br's is 0.7 eV, as large as its typical value. A smaller difference between two hosts may be chance. This sort of case hasn't been checked against measurements. For H in metallic glasses, the same calculation mostly gave barriers that were too high, by 30 to 80%, and too low a D."], "members": [{"member": "H", "r²SCAN": 1.14, "PBEsol": 0.85, "RPBE": 1.16}, {"member": "C", "note": "The chain is one on which the added C atom itself travels. Trading places with the host's own C wasn't searched, and may be easier. Its record lists doubts.", "r²SCAN": 3.26, "PBEsol": 3.18, "RPBE": 3.12}, {"member": "N", "note": "The chain is one on which the added N atom itself travels. Trading places with the host's own N wasn't searched, and may be easier. Its record lists doubts.", "r²SCAN": 1.95, "PBEsol": 1.69, "RPBE": 2.37}, {"member": "O", "note": "Its record lists doubts.", "r²SCAN": -0.73, "PBEsol": -0.61, "RPBE": -0.29}, {"member": "F", "note": "Its record lists doubts.", "r²SCAN": -1.97, "PBEsol": -1.55, "RPBE": -1.35}, {"member": "Cl", "note": "The mean activation energies are over only 2 of the 3 cells. Its record lists doubts.", "r²SCAN": 2.97, "PBEsol": 2.56, "RPBE": 3.21}], "agreement": {"margin": 0.05, "all methods": {"on_each_member's_sign": {"agree": 6, "disagree": 0}, "on_each_pair's_order": {"agree": 14, "disagree": 1}}, "PBEsol against r²SCAN": {"on_each_member's_sign": {"agree": 6, "disagree": 0}, "on_each_pair's_order": {"agree": 15, "disagree": 0}, "mean_difference": -0.0833, "mean_absolute_difference_as_percent_of_the_mean_size": 13.1, "mean_absolute_difference_in_changes_between_members_as_percent_of_their_mean_size": 14.6}, "RPBE against r²SCAN": {"on_each_member's_sign": {"agree": 6, "disagree": 0}, "on_each_pair's_order": {"agree": 14, "disagree": 1}, "mean_difference": 0.267, "mean_absolute_difference_as_percent_of_the_mean_size": 15.6, "mean_absolute_difference_in_changes_between_members_as_percent_of_their_mean_size": 13.8}}}, {"quantity": "the activation energy of diffusion: the highest saddle on the lowest endless chain, over the lowest site, in eV", "methods_and_checks": ["Plane-wave PAW DFT in VASP 6.6.1, as means over periodic cells of 100 to 120 atoms that learned potentials quenched. The learned potential PET-MAD-S 1.6 mapped the guest's sites and hops. r²SCAN chose among them, and relaxed the lowest site and the highest saddle. PBEsol and RPBE are single points on those structures, scaled to their own volumes of the host, and may themselves prefer others. No value includes vibrations, and the search can miss a lower site or chain. Between the cells of one glass, the activation energy of diffusion has a standard deviation of about 15%. The solution energy's is 0.06 eV for H in alloys and 0.2 eV in nitrides and carbides (of a typical 0.4 eV), 0.2 to 0.3 eV for N, O and F (about 10%), 0.3 to 0.4 eV for B, C and Cl (35 to 50%), and 0.2, 0.45 and 0.7 eV for He, S and Ar (about 20%). Br's is 0.7 eV, as large as its typical value. A smaller difference between two hosts may be chance. This sort of case hasn't been checked against measurements. For H in metallic glasses, the same calculation mostly gave barriers that were too high, by 30 to 80%, and too low a D."], "members": [{"member": "H", "r²SCAN": 1.67, "PBEsol": 1.53, "RPBE": 1.49}, {"member": "C", "note": "The chain is one on which the added C atom itself travels. Trading places with the host's own C wasn't searched, and may be easier. Its record lists doubts.", "r²SCAN": 3.16, "PBEsol": 2.9, "RPBE": 2.94}, {"member": "N", "note": "The chain is one on which the added N atom itself travels. Trading places with the host's own N wasn't searched, and may be easier. Its record lists doubts.", "r²SCAN": 3.5, "PBEsol": 3.23, "RPBE": 3.21}, {"member": "O", "note": "Its record lists doubts.", "r²SCAN": 3.4, "PBEsol": 3.29, "RPBE": 3.07}, {"member": "F", "note": "Its record lists doubts.", "r²SCAN": 2.65, "PBEsol": 2.74, "RPBE": 2.48}, {"member": "Cl", "note": "The mean activation energies are over only 2 of the 3 cells. Its record lists doubts.", "r²SCAN": 4.63, "PBEsol": 4.08, "RPBE": 3.99}], "agreement": {"margin": 0.05, "all methods": {"on_each_member's_sign": {"agree": 6, "disagree": 0}, "on_each_pair's_order": {"agree": 14, "disagree": 1}}, "PBEsol against r²SCAN": {"on_each_member's_sign": {"agree": 6, "disagree": 0}, "on_each_pair's_order": {"agree": 14, "disagree": 1}, "mean_difference": -0.207, "mean_absolute_difference_as_percent_of_the_mean_size": 7.5, "mean_absolute_difference_in_changes_between_members_as_percent_of_their_mean_size": 21.6}, "RPBE against r²SCAN": {"on_each_member's_sign": {"agree": 6, "disagree": 0}, "on_each_pair's_order": {"agree": 15, "disagree": 0}, "mean_difference": -0.305, "mean_absolute_difference_as_percent_of_the_mean_size": 9.6, "mean_absolute_difference_in_changes_between_members_as_percent_of_their_mean_size": 16.3}}}]}